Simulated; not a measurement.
{"formula": "YScAgIn", "space_group": "F-43m", "property": "plasma frequency and Fermi velocity", "method": {"name": "r²SCAN", "program": "The DFT code and BoltzTraP2 26.3.1", "known_error": "In our tests on 28 metals, its plasma frequencies missed the measured ones by 13% in the median and were mostly too high, most of all in the magnets Fe and FeSn, at 1.7 and 2.6 times the measured."}, "notes": ["BoltzTraP2 interpolated the bands from 195 irreducible k-points. The sums over the Fermi surface are at 300 K, without spin–orbit coupling. The plasma frequency is Drude's, unscreened. All electrons are taken to have one mean free path λ, which isn't calculated. Correlations that make electrons heavier are left out."], "values": {"plasma_frequency_eV": 2.97, "rms_fermi_velocity_1e5_m_per_s": 3.57, "resistivity_times_mean_free_path_1e-16_ohm_m2": 20.6}, "structure": {"cell": {"a": 7.205}, "sites": [["Y", "4a", 0, 0, 0], ["Sc", "4b", 0.5, 0.5, 0.5], ["Ag", "4c", 0.25, 0.25, 0.25], ["In", "4d", 0.75, 0.75, 0.75]], "relaxed_in": "r²SCAN", "starting_structure": "a calculated one from the Alexandria database"}, "ground_state": {"method": "r²SCAN", "program": "dft", "energy_above_hull_meV_per_atom": 18, "magnetic_order": "none"}, "notes_on_the_results": {"notes": ["On their own k-mesh, these sums have 0.62 states per eV and atom at the Fermi level."]}, "run_times": {"this_property": ["r²SCAN single point with band energies, 5 runs (4 atoms, 8×8×8 k-mesh): from 8 s (bands at 35 k-points) to 19 s (bands at 320 k-points) on 4 vCPUs (AMD EPYC), summing to 64 s.", "BoltzTraP2, band interpolation and Boltzmann transport, 3 runs (4 atoms, 3 bands): from 4 s (84 irreducible k-points) to 5 s (195 irreducible k-points) on 4 vCPUs (AMD EPYC), summing to 14 s.", "Together these used 5.2 vCPU-minutes."]}}